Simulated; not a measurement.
{"formula": "NaAl11O17", "space_group": "P6_3/mmc", "property": "the elastic constants, and the bulk, shear and Young's moduli", "method": {"name": "small strains, starting from the crystal as relaxed in PBEsol", "program": "our DFT code", "run_in": "PBEsol", "as_run": ["Our DFT code strained the relaxed crystal, in PBEsol."], "in_general": "The cell is strained slightly along each independent direction, its atoms are relaxed, and the elastic constants are read from the stresses, in the ground state's own method and magnetic order. The moduli are Hill's means for a dense polycrystal at 0 K. They say how a perfect crystal gives at first, and nothing of when it yields or breaks. Our DFT code, VASP or ABINIT gives the forces and stresses, and our own scripts fit the constants to them. Outside our DFT code they also relax the atoms, and they correct VASP's stress for its cutoff.", "caveats": ["Real β-alumina has extra Na and O, disordered in its conducting planes. This is the ideal NaAl₁₁O₁₇."]}, "notes": ["Our DFT code strained the relaxed crystal, in PBEsol."], "caution": "Some of these results are doubtful; see the notes after them.", "values": {"bulk_modulus_in_GPa": null, "shear_modulus_in_GPa": null, "Young's_modulus_in_GPa": null}, "structure": {"cell": {"a": 5.611, "c": 22.626}, "sites": [["Na", "2c", "1/3", "2/3", 0.25], ["Al", "2a", 0, 0, 0], ["Al", "4f", "1/3", "2/3", 0.5249], ["Al", "4f", "1/3", "2/3", 0.6753], ["Al", "12k", 0.1673, 0.3346, 0.1067], ["O", "2d", "1/3", "2/3", 0.75], ["O", "4e", 0, 0, 0.1416], ["O", "4f", "1/3", "2/3", 0.0554], ["O", "12k", 0.157, 0.314, 0.5499], ["O", "12k", 0.4965, 0.993, 0.146]], "relaxed_in": "PBEsol", "starting_structure": "a calculated one from the Materials Project"}, "notes_on_the_results": {"notes": ["Stiffness: a strain of about 1% moves atoms by up to 0.49 Å, too far for the stresses to be taken as linear in it, so there are no reliable elastic constants. The crystal is very soft along that motion, or unstable. Atoms of the site Na move furthest, one of them roughly along [1−10], under the strain ε₁ = +0.3%, ε₂ = +0.8%, ε₄ = +0.8%, ε₅ = −1.3%, ε₆ = +0.9% (x along a and y in the plane of a and b).", "A linear fit to the stresses all the same gives, in GPa, C₁₁ = 319, C₁₂ = 124, C₁₃ = 68.1, C₃₃ = 257, C₄₄ = 39.8 (atoms relaxed under strains of about 1%, x along a and y in the plane of a and b). Hill's mean of those gives a bulk modulus of 155 GPa and a shear modulus of 70.3 GPa. These numbers may be far off, and don't count as results."]}, "run_times": {"this_calculation": ["Our DFT code, PBEsol relaxation in a fixed cell for the elastic constants, 4 runs (58 atoms, 50 k-points): from 18 s (4 steps) to 68 s (10 steps) on 16 vCPUs, summing to 2.4 min."]}}